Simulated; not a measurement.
{"formula": "TaPd3", "space_group": "I4/mmm", "property": "relaxed structure and ground state", "method": {"name": "PBE", "program": "dft", "in_general": "The crystal is relaxed with density functional theory in a plane-wave PAW code, using PBE, a GGA functional, with spin. DFT starts from a learned potential's guess (PET-MAD or PET-OMat) where that lies near the starting structure, and from the starting structure too where the guess goes far. A few collinear magnetic orders are tried wherever a moment survives, and the relaxation keeps the starting symmetry unless such an order lowers it. All this is at 0 K, for perfectly ordered crystals, without zero-point energy, spin–orbit coupling, a Hubbard U or long-range dispersion forces."}, "structure": {"cell": {"a": 3.926, "c": 8.066}, "sites": [["Ta", "2a", 0, 0, 0], ["Pd", "2b", 0, 0, 0.5], ["Pd", "4d", 0, 0.5, 0.25]], "relaxed_in": "PBE", "starting_structure": "a measured one from the Crystallography Open Database", "before_relaxation": {"space_group": "I4/mmm", "cell": {"a": 3.88, "c": 7.978}, "sites": [["Ta", "2a", 0, 0, 0], ["Pd", "2b", 0, 0, 0.5], ["Pd", "4d", 0, 0.5, 0.25]]}}, "values": {"volume_Å3_per_atom": 15.54, "density_g_per_cm3": 13.36, "formation_energy_eV_per_atom": -0.486, "band_gap_eV": 0.0, "magnetic_order": "none"}, "measured": ["Measured at an unlisted temperature: a = 3.880 Å and c = 7.978 Å (Transactions of the Metallurgical Society of AIME 227, 1028, 1963; COD 1523443). The relaxed volume is 3.5% larger."], "notes_on_the_results": {"notes": ["Relaxed TaPd₃: space group I4/mmm, 4 atoms in the primitive cell, 15.54 Å³ per atom, 13.36 g/cm³", "Neighbours: Ta has 12 Pd (4 at 2.78 and 8 at 2.81 Å) [cuboctahedron]. Pd1 has 4 Ta at 2.78 Å and 8 Pd at 2.81 Å [cuboctahedron]. Pd2 has 8 Pd (4 at 2.78 and 4 at 2.81 Å) and 4 Ta at 2.81 Å [cuboctahedron]. The shortest Ta–Ta distance is 3.93 Å.", "Formation energy: −0.486 eV per atom, from bcc Ta (space group Im-3m) and fcc Pd (space group Fm-3m).", "Magnetism: no moments. No lower state came from starting with parallel or opposed spins.", "Band gap (PBE): none, so it is a metal. The density of states at the Fermi level, averaged over about 0.1 eV, is 0.36 per eV per atom."]}, "run_times": {"this_calculation": ["PBE single point, 8 runs: from 3 s (4 atoms, 600 k-points, light settings) to 9 s (8 atoms, 300 k-points, spin-polarised, light settings) on 4 vCPUs (AMD EPYC), summing to 41 s.", "PBE relaxation, 2 runs (4 atoms): 5 s (600 k-points, 5 steps) and 12 s (3,456 k-points, 4 steps) on 4 vCPUs (AMD EPYC).", "PBE single point with band energies (4 atoms, 800 k-points, bands at 278 k-points): 6 s on 4 vCPUs (AMD EPYC).", "Together these used 4.3 vCPU-minutes."]}}